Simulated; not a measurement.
{"material": "P-3m1 PtSe₂(0001) on Im-3m Cr(111)", "family": "joints between two conductors", "design": {"substrate": "Cr", "film": "PtSe2", "fit": 1}, "method": "One abrupt interface between two stoichiometric slabs in vacuum, at 0 K, with the film strained to the substrate. Indices are on the axes of each space group's standard setting. Each crystal was relaxed beforehand in r²SCAN+rVV10 in VASP. The learned potential PET-MAD ranked its faces and endings, and with D3 chose the arrangement, and but for magnetic metals and some other magnets set the film's thinning and inner displacements and each slab's far face, which DFT holds as they are. r²SCAN+rVV10 in our DFT code (PAW, 480 eV, dipole correction) relaxed up to 6 Å on each side of the interface, and the same atoms of each slab alone, for up to three pairs of endings. The values are those of the pair with the highest work of separation less the cost of its two cuts, which is the potential's less what the bare slabs gain in DFT.", "check_against_measurements": {"summary": "The works were compared with published values for 30 pairs. The 6 pairs of solid elements, whose values rest on estimated surface energies, were 0.27 J/m² off (root mean square), but the 24 of a metal on a carbide, nitride or boride, mostly measured as liquid drops and then raised by 28% (the median by which the solid metals' calculated surface energies exceed their liquids' measured surface tensions), were 1.3 J/m² too high on average, and their differences hardly beat predicting none (1.15 against 1.26 J/m²). The work functions of 41 faces, nearly all of elements, were 0.31 eV off, and 0.11 eV too low on average. Works between other compounds, and the distance, are unchecked. About a fifth of the library was added after this comparison: most of its magnets, ordered alloys and semimetals, every crystal of over 24 atoms, and those with Pr, Nd or a noble gas.", "properties": {"work of separation": {"bar": "missed, with an error in a change of 1.18 J/m², against a bar of 0.45 and 1.44 for predicting no change", "least_change_taken_as_resolved": "1.45 J/m²"}, "contact potential": {"bar": "missed, with an error in a change of 0.41 eV, against a bar of 0.30 and 0.82 for predicting no change", "least_change_taken_as_resolved": "0.45 eV"}}}, "warnings": ["r²SCAN makes chromium's moments several times too large, and its real order is a spin-density wave, so these values needn't be real chromium's.", "Chromium's calculated lattice constant is 2.3% over the measured one, so the strains aren't real chromium's.", "Nothing tests how far the two crystals would react in time, or whether this interface could be grown. Other faces, endings or oxygen contents can give very different values."], "caution": "Some of these results are doubtful; see the notes after them.", "substrate": {"formula": "Cr", "space_group": "Im-3m", "lattice_lengths_A": [2.951, 2.951, 2.951], "face": "(111)", "cells_in_the_ending": 1, "outer_planes_before_relaxing": "Cr, Cr at 0.9 Å, Cr at 1.7 Å, Cr at 2.6 Å", "space_group_note": "The group is that without the spins. The cell was relaxed in a magnetic order of lower symmetry.", "bare_work_function_eV": 3.76}, "film": {"formula": "PtSe2", "space_group": "P-3m1", "lattice_lengths_A": [3.73, 3.73, 5.346], "face": "(0001)", "cells_in_the_ending": 1, "outer_planes_before_relaxing": "Se, Pt at 1.3 Å, Se at 2.6 Å", "on_the_relaxed_bare_face": "each element's outermost atom lies at a depth of 0.0 Å for Se and 1.4 Å for Pt", "note": "The lattice lengths are the unstrained crystal's, and the bare levels the strained film's.", "bare_work_function_eV": 4.96}, "fit": "4 cells of PtSe₂(0001) on 3 of Cr(111), with [2-1-10] along [1-21], in 45.2 Å² and 78 atoms; the film is strained by −3.1% and −3.1% in the plane and +5.1% along its normal", "values": {"work_of_separation_J_per_m2": 1.81, "shortest_distance_across_A": 2.37, "contact_potential_eV": 1.2}, "standard_errors": {"contact_potential_eV": 0.31}, "definitions": {"work_of_separation_J_per_m2": "The energy to part the interface into two relaxed slabs, with the film still strained.", "shortest_distance_across_A": "The shortest distance between an atom of the substrate and one of the film.", "contact_potential_eV": "The film's work function less the substrate's, on the bare faces that join.", "standard_errors": "Rough allowances for tied endings, a field in a slab, charge in r²SCAN's bands or a semimetal's gap on the k-mesh. They aren't statistical, and leave out the method's own error."}, "search": ["the learned potential PET-MAD, with D3's dispersion, relaxed 32 placings, and has a work of separation of 2.96 J/m² for this one", "Cr ends, before relaxing and in one cell of its face, in Cr, Cr at 0.9 Å, Cr at 1.7 Å, Cr at 2.6 Å", "PtSe₂ ends, before relaxing and in one cell of its face, in Se, Pt at 1.3 Å, Se at 2.6 Å", "the potential has no spin, and was given V in place of Cr", "in the search, magnetic Cr kept its bulk's structure throughout"], "other_endings": [], "bonding": "shortest distance across 2.37 Å (Se–Cr, the film's atom first); contacts within 1.17 times their covalent radii and 0.7 Å of both atoms' shortest: Se–Cr 30.9 per nm² at 2.37–2.82 Å", "magnetism": ["bulk Cr is antiferromagnetic, with 2.7 µB on Cr, which came lowest from 3 collinear starts in VASP's r²SCAN before it was relaxed, by 293 meV for each magnetic atom; longer and non-collinear orders weren't tried, and the real crystal's may differ", "in our DFT code's spheres, which differ from VASP's, its magnetic atoms nearest the interface have 2.7 to 3.0 µB on Cr, against 3.0 to 3.2 µB on Cr at the bare face; inside the slab they have 2.4 to 2.5 µB on Cr", "Cr's cells are counted as magnetic ones, and its slab's moments needn't cancel", "with spins started as in the bulk, the joined cell has 0.5 µB, and its parts −1.8"], "moments_of_the_structures_atoms_bohr_magnetons": [-3.3, 3.01, -2.58, 2.6, -2.48, 2.5, -2.48, 2.48, -2.41, 2.49, -2.5, 2.45, -2.69, 2.7, -3.3, 3.01, -2.58, 2.6, -2.49, 2.51, -2.44, 2.49, -2.49, 2.25, -2.48, 2.58, -2.46, 2.78, -3.3, 3.01, -2.58, 2.6, -2.48, 2.51, -2.48, 2.49, -2.47, 2.51, -2.48, 2.62, -2.85, 2.97, 0.0, 0.0, -0.0, 0.0, 0.01, 0.0, 0.07, 0.05, 0.01, 0.0, 0.0, 0.0, 0.0, 0.01, 0.0, 0.03, 0.03, 0.02, -0.0, 0.0, 0.0, 0.01, 0.0, 0.0, -0.0, 0.04, -0.07, 0.0, 0.0, -0.0, 0.0, 0.0, 0.0, 0.02, 0.09, -0.03], "structure": {"cell_A": [[0.0, 7.228, 0.0], [-6.26, -3.614, 0.0], [0.0, 0.0, 40.32]], "symbols": "Cr Cr Cr Cr Cr Cr Cr Cr Cr Cr Cr Cr Cr Cr Cr Cr Cr Cr Cr Cr Cr Cr Cr Cr Cr Cr Cr Cr Cr Cr Cr Cr Cr Cr Cr Cr Cr Cr Cr Cr Cr Cr Se Pt Se Se Pt Se Se Pt Se Se Pt Se Se Pt Se Se Pt Se Se Pt Se Se Pt Se Se Pt Se Se Pt Se Se Pt Se Se Pt Se", "substrate_atoms": 42, "positions_from_the_learned_potential_A": [[-2.09, 1.2, 6.87], [-4.17, 0.0, 7.72], [-4.17, 2.41, 8.57], [-2.09, 1.2, 9.43], [-4.17, 0.0, 10.28], [-4.17, 2.41, 11.13], [-2.09, 1.2, 11.98], [-4.17, -0.0, 12.83], [-4.17, 2.41, 13.68], [-2.09, 1.2, 14.54], [-4.17, -0.0, 15.39], [-4.17, 2.41, 16.24], [-2.09, 1.2, 17.09], [-4.17, -0.0, 17.94], [-4.17, 4.82, 6.87], [-0.0, 0.0, 7.72], [-0.0, 2.41, 8.57], [-4.17, -2.41, 9.43], [-0.0, 0.0, 10.28], [-6.26, -1.2, 11.13], [-4.17, -2.41, 11.98], [-0.0, 0.0, 12.83], [-6.26, -1.2, 13.68], [-4.17, 4.82, 14.54], [-0.0, 0.0, 15.39], [-0.0, 2.41, 16.24], [-4.17, 4.82, 17.09], [0.0, 0.0, 17.94], [-6.26, 1.2, 6.87], [-2.09, 3.61, 7.72], [-2.09, 6.02, 8.57], [-0.0, 4.82, 9.43], [-2.09, 3.61, 10.28], [-2.09, 6.02, 11.13], [-0.0, 4.82, 11.98], [-2.09, 3.61, 12.83], [-2.09, 6.02, 13.68], [0.0, 4.82, 14.54], [-2.09, 3.61, 15.39], [-2.09, 6.02, 16.24], [0.0, 4.82, 17.09], [-2.09, 3.61, 17.94], [-5.83, 2.67, 33.45], [-1.66, -0.94, 32.07], [-0.61, 0.87, 30.71], [-5.84, 2.68, 27.9], [-1.66, -0.94, 26.53], [-0.62, 0.87, 25.15], [-5.92, 2.66, 22.56], [-1.7, -0.92, 21.08], [-1.5, 0.98, 19.43], [-5.83, -0.94, 33.45], [-1.66, 2.67, 32.07], [-0.61, 4.48, 30.71], [-5.84, -0.94, 27.9], [-1.66, 2.68, 26.53], [-0.62, 4.48, 25.15], [-5.7, -1.27, 22.02], [-1.81, 2.74, 21.11], [-0.52, 4.58, 19.6], [-2.7, 4.48, 33.45], [-4.79, -2.75, 32.07], [-3.74, -0.94, 30.71], [-2.71, 4.48, 27.9], [-4.79, -2.75, 26.53], [-3.75, -0.94, 25.15], [-2.47, 4.5, 22.62], [-4.48, 3.99, 21.21], [-3.53, -1.84, 19.38], [-2.7, 0.87, 33.45], [-4.79, 0.87, 32.07], [-3.74, 2.67, 30.71], [-2.71, 0.87, 27.9], [-4.79, 0.87, 26.53], [-3.75, 2.67, 25.15], [-2.8, 0.87, 22.42], [-4.83, 0.87, 21.15], [-4.21, 2.41, 18.6]], "relaxed_positions_A": [[-2.09, 1.2, 6.87], [-4.17, 0.0, 7.72], [-4.17, 2.41, 8.57], [-2.09, 1.2, 9.43], [-4.17, 0.0, 10.28], [-4.17, 2.41, 11.13], [-2.09, 1.2, 11.98], [-4.17, 0.0, 12.82], [-4.17, 2.41, 13.69], [-2.09, 1.2, 14.54], [-4.18, 0.0, 15.37], [-4.17, 2.4, 16.19], [-2.12, 1.18, 17.18], [-4.14, -0.18, 17.88], [-4.17, 4.82, 6.87], [0.0, 0.0, 7.72], [0.0, 2.41, 8.57], [-4.17, -2.41, 9.43], [0.0, 0.0, 10.28], [-6.26, -1.2, 11.13], [-4.17, -2.41, 11.98], [-0.0, -0.0, 12.83], [-6.26, -1.21, 13.69], [-4.18, 4.81, 14.48], [-0.02, -0.0, 15.41], [-0.04, 2.4, 16.25], [-4.16, 4.83, 16.85], [0.29, 0.11, 17.99], [-6.26, 1.2, 6.87], [-2.09, 3.61, 7.72], [-2.09, 6.02, 8.57], [0.0, 4.82, 9.43], [-2.09, 3.61, 10.28], [-2.09, 6.02, 11.13], [0.0, 4.82, 11.98], [-2.08, 3.61, 12.83], [-2.08, 6.02, 13.69], [0.01, 4.82, 14.56], [-2.06, 3.6, 15.41], [-2.05, 6.02, 16.24], [0.01, 4.79, 17.22], [-2.3, 3.65, 18.0], [-5.95, 2.48, 33.71], [-1.78, -1.13, 32.33], [-0.74, 0.67, 30.97], [-5.96, 2.48, 28.16], [-1.79, -1.13, 26.78], [-0.74, 0.67, 25.41], [-6.2, 2.53, 22.72], [-1.98, -1.06, 21.25], [-1.44, 0.71, 19.56], [-5.95, -1.13, 33.71], [-1.78, 2.48, 32.33], [-0.74, 4.29, 30.97], [-5.96, -1.13, 28.16], [-1.79, 2.48, 26.78], [-0.74, 4.29, 25.41], [-5.79, -1.3, 22.28], [-1.83, 2.54, 21.24], [-0.79, 4.43, 19.88], [-2.82, 4.29, 33.71], [-4.91, -2.94, 32.33], [-3.87, -1.13, 30.97], [-2.83, 4.29, 28.16], [-4.92, -2.94, 26.78], [-3.87, -1.13, 25.41], [-2.63, 4.31, 22.72], [-4.7, 3.87, 21.53], [-4.03, -2.12, 19.31], [-2.82, 0.67, 33.71], [-4.91, 0.67, 32.33], [-3.87, 2.48, 30.97], [-2.83, 0.68, 28.16], [-4.92, 0.67, 26.78], [-3.87, 2.48, 25.41], [-2.9, 0.78, 22.58], [-4.97, 0.86, 21.39], [-4.29, 2.01, 18.79]], "largest_force_eV_per_A": 0.066}, "notes_on_the_results": {"warnings": ["PtSe₂ has few states at its Fermi level, which its faces, strain or doping can therefore move, and it's calculated without spin–orbit coupling. On this k-mesh its slab shows a gap of 0.61 eV, within which that level is unsure, and the standard errors allow half of it.", "The crystals have begun to react or mix, and the values include that. These atoms have lost at least half of their shortest bonds to their own crystal, and are bonded to the other: 1 Se of PtSe₂ (from Pt to Cr).", "The calculated cell of PtSe₂ differs in shape from its measured one by over 5%, so the fit and the strains may not be the real crystal's."]}, "run_times": ["structure search with the learned potential PET-MAD and D3 (78 atoms): 147 s on 16 vCPUs (AMD EPYC).", "r²SCAN+rVV10 relaxation of a slab in our DFT code, 4 runs (36 to 78 atoms): 86 to 3,701 s each on 16 vCPUs (AMD EPYC, Intel Xeon).", "r²SCAN+rVV10 single point of a slab in our DFT code, 2 runs (42 to 78 atoms): 202 to 570 s each on 60 vCPUs (AMD EPYC, Intel Xeon).", "r²SCAN+rVV10 single point of a slab in our DFT code (36 atoms): 93 s on 16 vCPUs (AMD EPYC)."]}